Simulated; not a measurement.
{"formula": "C2H5Cl3O", "space_group": "Pca2_1", "property": "lattice thermal conductivity", "of": {"temperature_K": 300}, "method": {"name": "the phonons' Boltzmann equation by relaxation times, with three-phonon and isotope scattering, and wave-like tunnelling between branches, on forces from r²SCAN+rVV10", "program": "The DFT code and phono3py 4.13, with our own scripts for the force constants", "known_error": "In our tests near 300 K, some in PBEsol, crystals that were too anharmonic for this method or had imaginary modes came out at 0.3 to 4 times the measured value."}, "notes": ["Hydrogen's zero-point motion is large, and its effect on the force constants is left out. An element's sites are numbered in the order in which the structure lists them.", "Wavevectors q are in the reciprocal axes of the conventional cell.", "The remaining notes are on the crystal's structure and ground state.", "In a crystal of molecules, the gap in r²SCAN+rVV10 was typically 35 to 45% narrower than by G₀W₀ in our tests."], "caution": "Some of these results are doubtful; see the notes after them.", "structure": {"cell": {"a": 19.078, "b": 7.241, "c": 4.337}, "sites": [["C", "4a", 0.1129, 0.1993, 0], ["C", "4a", 0.1755, 0.7265, 0.2726], ["H", "4a", 0.155, 0.7002, 0.0423], ["H", "4a", 0.1372, 0.1371, 0.2012], ["H", "4a", 0.1316, 0.7273, 0.4348], ["H", "4a", 0.2113, 0.6145, 0.335], ["H", "4a", 0.2378, 0.9124, 0.4614], ["O", "4a", 0.2105, 0.9005, 0.2675], ["Cl", "4a", 0.0508, 0.366, 0.1204], ["Cl", "4a", 0.0721, 0.0213, 0.7867], ["Cl", "4a", 0.1807, 0.3022, 0.7779]], "relaxed_in": "r²SCAN+rVV10", "starting_structure": "a measured one from the Crystallography Open Database"}, "values": {"conductivity_W_per_m_K": null}, "ground_state": {"method": "r²SCAN+rVV10", "program": "dft", "energy_above_hull_meV_per_atom": 239, "magnetic_order": "none"}, "notes_on_the_results": {"notes": ["The conductivity isn't settled, since the fitted force constants give imaginary phonons, among them one of 7i cm⁻¹ at q = (0, 1/2, 0) (in the Brillouin zone of Pca2_1), with 58% of its kinetic energy on Cl (32% on Cl2 and 20% on Cl1), 21% on C (16% on C2) and 15% on O, which may be the fit's error or a real instability.", "With the imaginary modes simply left out, phono3py gives 0.91 W/(m K) at 300 K, as a mean over directions, with principal values from 0.57 to 1.3. That is by relaxation times and tunnelling, and without four-phonon scattering. It may be far off, and counts as no value. In our test in DFT, five real crystals with modes of up to 110i cm⁻¹ came out at 0.3 to 1.9 times their measured conductivities.", "In its harmonic spectrum, by frozen waves, a mode at Γ or on the zone's boundary is too soft, beside the calculation's noise, to be sure of its frequency or that it's real.", "The remaining notes are on the crystal's structure and ground state.", "Its volume ends 8% smaller and its cell's c ends 7% shorter than in the measured structure from which it began. The calculation leaves out thermal and zero-point expansion."]}, "run_times": {"this_property": ["Drawing of randomly displaced supercells: 9 s on 4 vCPUs (Intel Xeon).", "r²SCAN+rVV10 single point, 74 runs: from 7 s (176 atoms, 2 k-points) to 63 s (220 atoms, 3 k-points) on 16 vCPUs, summing to 18 min.", "r²SCAN DFPT permittivity and Born charges with their ground state (44 atoms, 16 k-points, further k-points of its own for the field's response): 16 s on 16 vCPUs (AMD EPYC).", "phono3py, harmonic phonons, after a fit of force constants to given forces (44 atoms, 105 q-points): 15 min on 16 vCPUs (AMD EPYC).", "phono3py, phonon Boltzmann transport by relaxation times with three-phonon scattering, after a fit of force constants to given forces (44 atoms, 105 q-points): 17 min on 16 vCPUs (AMD EPYC).", "Together these used 13 vCPU-hours."]}}